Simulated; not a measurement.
{"material": "amorphous Si₃₇Ta₃₄Hf₂₉ oxide", "nominal_atomic_percent": {"Hf": 9.15, "O": 68.45, "Si": 11.67, "Ta": 10.73}, "how_its_cells_were_made": "The learned potential PET-MAD-S 1.6 cooled 6 melts of about 100 atoms (starting temperature 4200 to 4500 K) at 93 to 99 K/ps, with its pressure corrected to DFT's, to 45% of their starting temperature, and then to 300 K in a few ps. VASP, in r²SCAN+rVV10 without spin, then relaxed each glass's atoms and volume at 0 K. Springs kept the hot anions from pairing. So fast a quench leaves more disorder than a real glass has, and the composition may really crystallise or unmix.", "cell": "Number 1 of 6. One cell's values scatter about the glass's.", "atoms_in_the_cell": {"Hf": 9, "O": 67, "Si": 12, "Ta": 10}, "structure": {"method": "A learned potential's quench, last relaxed in r²SCAN+rVV10 by our DFT code.", "cubic_cell_side_angstrom": 11.28, "positions_angstrom": {"Hf": [[11.24, 6.9, 4.49], [6.73, 0.38, 9.45], [3.12, 0.46, 10.99], [7.29, 10.03, 1.32], [0.0, 6.83, 8.68], [3.33, 6.54, 4.09], [1.33, 0.07, 5.69], [0.62, 3.65, 4.7], [6.01, 6.88, 6.34]], "O": [[1.61, 7.95, 9.07], [9.21, 10.71, 1.54], [2.46, 10.72, 1.4], [5.47, 8.98, 1.05], [7.7, 8.3, 2.57], [5.69, 11.05, 7.83], [10.17, 0.76, 10.68], [1.43, 10.53, 3.7], [2.15, 1.03, 7.22], [0.01, 3.38, 6.59], [8.19, 5.19, 2.7], [1.86, 3.11, 2.89], [9.94, 8.33, 5.04], [10.78, 10.82, 5.95], [5.79, 6.37, 1.56], [0.78, 1.56, 4.4], [1.8, 7.97, 4.09], [3.81, 9.11, 8.04], [9.19, 2.13, 1.31], [6.95, 2.2, 10.24], [4.15, 5.85, 5.83], [2.49, 3.27, 5.6], [3.28, 5.21, 9.36], [10.27, 2.85, 9.0], [5.36, 2.76, 4.92], [9.98, 8.48, 8.18], [5.36, 6.24, 8.09], [1.4, 9.61, 7.01], [7.69, 4.37, 8.88], [7.78, 6.51, 7.17], [0.4, 7.27, 6.61], [4.06, 7.11, 10.98], [7.37, 10.32, 10.71], [11.24, 0.53, 8.44], [0.17, 0.91, 1.68], [5.54, 4.41, 10.1], [8.56, 0.74, 8.57], [5.35, 2.81, 2.23], [10.17, 5.3, 5.09], [3.49, 7.47, 2.18], [4.88, 0.4, 10.46], [10.7, 4.82, 0.78], [10.42, 7.18, 10.57], [0.77, 4.96, 8.72], [3.54, 4.7, 0.7], [10.15, 3.63, 3.36], [2.04, 1.72, 9.85], [6.68, 0.48, 2.08], [3.93, 4.66, 3.59], [5.85, 0.15, 4.51], [1.61, 6.11, 11.26], [10.66, 6.78, 2.59], [1.07, 8.38, 1.35], [4.02, 9.65, 3.43], [3.82, 10.56, 5.88], [5.38, 7.25, 4.12], [2.13, 10.59, 9.33], [7.91, 4.3, 0.22], [9.88, 5.26, 7.91], [8.19, 3.97, 6.37], [4.64, 3.78, 7.59], [1.51, 5.47, 4.37], [7.86, 2.64, 3.9], [3.45, 0.9, 3.78], [5.79, 8.81, 6.4], [7.21, 5.76, 4.79], [2.99, 1.84, 1.22]], "Si": [[7.04, 3.77, 10.22], [10.97, 3.97, 8.05], [8.29, 5.07, 7.59], [9.95, 0.72, 0.99], [3.11, 5.81, 10.83], [4.85, 9.94, 7.08], [2.25, 9.22, 8.37], [1.53, 0.78, 8.66], [4.33, 10.92, 4.37], [9.95, 1.23, 9.15], [4.76, 4.92, 8.77], [4.76, 7.58, 1.08]], "Ta": [[6.88, 6.74, 3.04], [4.16, 3.88, 5.75], [6.31, 1.7, 3.46], [1.72, 1.07, 2.69], [8.6, 4.35, 4.56], [10.71, 9.01, 6.6], [2.3, 9.18, 2.58], [0.07, 6.78, 0.81], [9.28, 3.98, 1.53], [3.61, 3.51, 2.07]]}}, "density": {"method": "The volume that VASP's r²SCAN+rVV10 gave after the learned potential's quench.", "known_error": "It was 4% from the measured density (root mean square) in 45 oxide glasses and dense films.", "g_per_cm3": 5.58}, "thermal_conductivity": {"method": "Calculated by the harmonic theory of Allen and Feldman, in r²SCAN+rVV10 without spin, by our plane-wave PAW DFT code. That relaxed the cell's atoms again at its volume, to 0.003 eV/Å, and found its force constants by perturbation theory, at 500 eV and Γ. They were interpolated to 4×4×4 wavevectors, with the long-ranged forces of the Born charges. A mode's diffusivity sums its couplings to the others by the heat flux, and we gave that sum's delta function a Gaussian's standard deviation of 1.3 meV, which is four spacings of the lower half of the modes. The modes have Bose–Einstein statistics, and the structure is frozen at every temperature. Anharmonicity, the long free paths of sound waves, any electrons' heat and a film's interfaces are left out.", "known_error": "It usually reads low, and it failed its check on films. For about 55 bulk oxide glasses at room temperature, it gave a median 0.8 of the measured value, and 0.65 to 1.1 for eight in ten. About a quarter of those were measured as diffusivities, which we multiplied by our own heat capacities. For 19 oxide and nitride films the median was 0.8 too, but that range was 0.5 to 1.6, and it predicted the changes between one laboratory's films no better than assuming none. In–Zn and In–Ga–Zn oxides read 0.45 to 0.75, and no oxide of Hf or Zr could be checked. Other temperatures are nearly unchecked, and the cold values can be much lower still, as Si₃N₄'s was at 100 K.", "at_300_k_w_per_m_k": 0.562, "along_x_y_and_z_at_300_k_w_per_m_k": [0.525, 0.552, 0.608], "by_temperature_w_per_m_k": {"100 K": 0.313, "150 K": 0.408, "200 K": 0.474, "250 K": 0.524, "300 K": 0.562, "400 K": 0.614, "500 K": 0.647, "600 K": 0.668}}, "dielectric_response": {"method": "Perturbation theory in r²SCAN+rVV10 by our DFT code, on a shifted 2×2×2 mesh, with the ions' part from the harmonic modes at Γ. One soft mode can dominate that part in a cell.", "known_error": "These weren't themselves checked against measurements. In 356 oxide cells both constants were a median 2% above those of a method in VASP, whose static constant erred by about 25% against measured oxides. That one was 1.6 to 1.8 times too high for five of nine films with much La or Zr, and only 0.4 to 0.6 of the four highest measured constants, those of Nb₂O₅, SrTa₂O₆, LaLuO₃ and a bismuth borate.", "electronic_dielectric_constant": 3.17, "static_dielectric_constant": 9.26, "mean_born_charges_e": {"Hf": 4.73, "O": -2.04, "Si": 3.6, "Ta": 5.12}}, "run_times": ["r²SCAN+rVV10 relaxation, perturbation theory with a field and Allen–Feldman sums in our DFT code (98 atoms): 593 s on 16 vCPUs (AMD EPYC)."]}